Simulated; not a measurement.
{"title": "an adsorbed WO₂ taking F from the terrace, and leaving as WO₂F, on W(110) with 9 F on the cell's terrace", "sort": "a metal adatom's uptake of a ligand, and its desorption", "process": "chemical etching, by neutral molecules or atoms in a vacuum, with no ions, light or solvent", "equation": "*WO₂ + *F → WO₂F(g)", "notation": "A star marks an atom or group that is bound to the metal, and (g) one molecule in the gas. The adatom is written with every ligand that touches it, whether or not that also touches the terrace.", "surface": "W(110), with one W adatom as *WO₂, and 9 further F on the terrace in each cell (8.0 per nm²). A learned potential relaxed 240 arrangements, and DFT 3 of the lowest that have just those ligands on the adatom, a further F near it and a whole terrace. The lowest that kept those ligands and the terrace in DFT began the search for paths. But the energies count from a form that r²SCAN+rVV10 puts about 0.29 eV lower. It came from a later check, which compared the minima that DFT had already met with any new ones that a learned potential proposed and DFT relaxed, with the further F at any distance. Another may be lower still.", "series": [{"series": "A metal's adatom takes a ligand from the terrace and desorbs (the element that it takes: F; the atoms of that element that it already has: 0; its other ligands, which are O atoms: 2; the atoms of that element on the cell's terrace: 9)", "what_changes": "the metal and its face", "here": "W on W(110)"}, {"series": "A metal's adatom takes a ligand from the terrace and desorbs (the metal and its face: W on W(110); the element that it takes: F; its other ligands, which are O atoms: 2; the atoms of that element on the cell's terrace: 9)", "what_changes": "the atoms of that element that it already has", "here": 0}, {"series": "A metal's adatom takes a ligand from the terrace and desorbs (the metal and its face: W on W(110); the element that it takes: F; the atoms of that element that it already has: 0; its other ligands, which are O atoms: 2)", "what_changes": "the atoms of that element on the cell's terrace", "here": 9}], "method": {"slab": "The slab was cut from the bulk crystal, with 4 atomic layers. The lowest 2 are held at the bulk's places. For this record DFT relaxed all but the 32 held atoms of the slab's 76 (W₆₅O₂F₉), in a periodic cell of 10.95 by 10.95 Å at 109° (1.13 nm²) that is 22.5 Å high.", "dft": "Plane-wave PAW DFT, with a cutoff of 570 eV (around which the plane waves fade out), a 3×3 mesh of k-points centred on Γ, Gaussian smearing of 0.2 eV and a dipole correction. Each gas is one molecule in a box, at the same cutoff. Structures were converged on r²SCAN+rVV10's own forces, to 0.03 eV/Å unless a doubt says otherwise, by our optimiser, in which a learned potential only chooses the next point. Each energy is then a single point with a search for lower electronic states, magnetic ones included. The values in rev-vdW-DF2 and RPBE are such single points on r²SCAN+rVV10's structures, and not those methods' own minima or saddles. RPBE has no dispersion term, so can put a state that dispersion binds, as it does a large adsorbed molecule, far too high.", "search": "Paths were searched with the potential PET-MAD (PET-MAD-S 1.6, learned from r²SCAN without spin), with D3(BJ) added. From 8 choices of reacting atoms it relaxed 433 poses with the bonds half made, tried to climb from 34 of them to saddles, and drove the bonds from 40 other starts, and found 56 paths, repeats included. The choices were of these sorts: with F pulled along the terrace; with F pulled off the terrace. 9 of the lowest paths were then tried in DFT. Each saddle has a negative curvature in DFT, and was followed down on both sides. A lower path, or another reaction altogether, may exist. Beside those counts, a second search from 64 new starts, with another learned potential, offered DFT three further paths. DFT's choice at that stage came from it. The path from those searches leaves out a move of over 1 Å on the terrace. So a learned potential tried 255 hops, turns and uptakes, in search of a whole route, with any minima that the terrace's symmetry or an exchange of like atoms relates taken as one. DFT sized 1 route, by a few steps of relaxation at new minima, and across the proposed modes of new saddles. The record gives the best that DFT then followed, with each saddle converged and followed down on both sides. Not every saddle's vibrations were calculated, and at those without, only a few directions were tested for a second negative curvature.", "zero_point_terms": "They are harmonic, from the vibrations of 8 atoms at and around the reacting bonds, with all the others held.", "warnings": "The optimiser's points go through the program's interface for dynamics, which can warn of a trajectory's energy whenever the search jumps to an unrelated structure. A real change of electronic state at a given structure shows against its single point, and is then listed as a doubt."}, "known_errors": ["This sort of step hasn't been checked against measurements. In a related check of 14 measured bonds of H, O, Cl and I atoms to metals, r²SCAN+rVV10 overbound by a mean 12% (28% in the four with a halogen), where RPBE erred by 5%.", "In 25 such steps whose site and path were searched again, from other seeds and harder, the barrier moved by a mean 0.09 eV (16%). It fell by 0.1 to 0.2 eV in four, and rose by 0.1 to 0.5 eV in six. ", "Energies are electronic ones, extrapolated to no smearing, with no zero-point, thermal or entropy terms and no spin–orbit coupling. They hold for this slab and coverage, and the slab's size wasn't varied for this case.", "The adatom stands for one that a step edge, an ion or earlier etching has supplied, and the cost of making it isn't included. Real metals often etch through a thicker reacted layer, or as dimers and trimers, which weren't calculated."], "doubts": ["The leaving molecule has an open shell, for which semilocal DFT without spin–orbit coupling is less sure. That bears only on the energies to the gas."], "reacting_bonds": {"mechanism_searched": "The adatom binds one more F, which may also stay bound to the terrace. The path ends at the adsorbed WO₂F, if that has a minimum, and the desorption is then given only as an energy.", "bonds_to_form": ["W65–F70"], "bonds_free_to_break_or_stay": ["W49–F70", "W52–F70"]}, "outcome": "Three saddles were found on the path. The step's largest rise is from the path's end to the products apart. At the path's end the new ligand is clear of the terrace.", "values": [{"quantity": "barrier", "definition": "The energy of saddle 3 less that of the surface before the step. It's the path's largest rise from a minimum to a later saddle.", "eV": {"r²SCAN+rVV10": 0.98, "rev-vdW-DF2": 0.87, "RPBE": 0.96}, "agreement": "The slab's 2 methods with dispersion span 0.11 eV, or 11% of r²SCAN+rVV10's value.", "zero_point_term_to_add_eV": {"r²SCAN+rVV10": -0.02}}, {"quantity": "reverse barrier", "definition": "The energy of saddle 3 less that of the path's end. It's the largest such rise on the way back from the path's end, from a minimum that has the new bond, and before any clearly lower one that lacks it.", "eV": {"r²SCAN+rVV10": 1.09, "rev-vdW-DF2": 1.06, "RPBE": 1.22}, "agreement": "The slab's 2 methods with dispersion span 0.03 eV, or 3% of r²SCAN+rVV10's value.", "zero_point_term_to_add_eV": {"r²SCAN+rVV10": -0.01}}, {"quantity": "largest rise", "definition": "Each method's own largest rise from one state to a later one, between the reactants and the products, among the states that it calculated. In r²SCAN+rVV10 it's from the path's end to the products apart.", "eV": {"r²SCAN+rVV10": 5.46, "rev-vdW-DF2": 4.71, "RPBE": 3.17}, "agreement": "The slab's 2 methods with dispersion span 0.75 eV, or 14% of r²SCAN+rVV10's value.", "zero_point_term_to_add_eV": {"r²SCAN+rVV10": -0.04}}, {"quantity": "reaction energy", "definition": "The energy of the products apart less that of the surface before the step. It's negative where the step releases energy. The surface after is the lowest of 3 relaxed forms.", "eV": {"r²SCAN+rVV10": 5.35, "rev-vdW-DF2": 4.52, "RPBE": 2.92}, "agreement": "The slab's 2 methods with dispersion agree on the sign, and span 0.83 eV, or 16% of r²SCAN+rVV10's value. RPBE, without dispersion, has the same sign as r²SCAN+rVV10.", "zero_point_term_to_add_eV": {"r²SCAN+rVV10": -0.05}}, {"quantity": "reaction energy before anything leaves", "definition": "The energy of the path's end less that of the surface before the step. The path's end may not be the adsorbed product's lowest form.", "eV": {"r²SCAN+rVV10": -0.12, "rev-vdW-DF2": -0.19, "RPBE": -0.25}, "agreement": "The slab's 2 methods with dispersion agree on the sign, and span 0.07 eV, or 58% of r²SCAN+rVV10's value. RPBE, without dispersion, has the same sign as r²SCAN+rVV10.", "zero_point_term_to_add_eV": {"r²SCAN+rVV10": 0.0}}, {"quantity": "desorption energy of what leaves", "definition": "The energy of the products apart less that of the path's end. It includes the surface's relaxation afterwards, and no barrier to it was searched for. The path's end may not be the adsorbed product's lowest form.", "eV": {"r²SCAN+rVV10": 5.46, "rev-vdW-DF2": 4.71, "RPBE": 3.17}, "agreement": "The slab's 2 methods with dispersion agree on the sign, and span 0.75 eV, or 14% of r²SCAN+rVV10's value. RPBE, without dispersion, has the same sign as r²SCAN+rVV10.", "zero_point_term_to_add_eV": {"r²SCAN+rVV10": -0.04}}, {"quantity": "reaction energy to the lowest adsorbed product found", "definition": "The energy of the lowest adsorbed product found, less that of the surface before the step. It came from a later check, which compared the minima that DFT had already met with any new ones that a learned potential proposed and DFT relaxed. No path to it is given. In it the adatom is on 4 terrace atoms, and has O at 1.80 Å (on 1 terrace atom), F at 1.88 Å (clear of the terrace) and O at 2.26 Å (on 3 terrace atoms).", "eV": {"r²SCAN+rVV10": -0.36, "rev-vdW-DF2": -0.36, "RPBE": -0.42}, "agreement": "The slab's 2 methods with dispersion agree on the sign, and span 0.00 eV, or 0% of r²SCAN+rVV10's value. RPBE, without dispersion, has the same sign as r²SCAN+rVV10."}, {"quantity": "desorption energy from the lowest adsorbed product found", "definition": "The energy of the products apart less that of this adsorbed product. No barrier to it was searched for.", "eV": {"r²SCAN+rVV10": 5.71, "rev-vdW-DF2": 4.88, "RPBE": 3.34}, "agreement": "The slab's 2 methods with dispersion agree on the sign, and span 0.83 eV, or 15% of r²SCAN+rVV10's value. RPBE, without dispersion, has the same sign as r²SCAN+rVV10."}], "rate_constants": {"about": "log₁₀ of rates in s⁻¹ over one saddle at one site, by harmonic transition-state theory. Each takes its method's energies, and r²SCAN+rVV10's quantum vibrations of the atoms that the zero-point terms cover, with those under 50 cm⁻¹ raised to that. The spread is that of the methods with dispersion. It isn't the whole error, since tunnelling, other paths, anharmonic motion and the other atoms' entropy are left out. None is given where a barrier is too low for the theory, or from a molecule that the method binds by under 3kT. They haven't been checked against measurements, and aren't rates of growth or etching.", "tables": [{"of": "From the surface before the step over saddle 3. The products lie above this saddle, so the whole step can be far slower.", "rates": [{"celsius": 25, "log10_per_second": {"r²SCAN+rVV10": -3.6, "rev-vdW-DF2": -1.8, "RPBE": -3.4}, "spread_in_decades": 1.8}, {"celsius": 250, "log10_per_second": {"r²SCAN+rVV10": 3.5, "rev-vdW-DF2": 4.5, "RPBE": 3.6}, "spread_in_decades": 1.0}, {"celsius": 600, "log10_per_second": {"r²SCAN+rVV10": 7.3, "rev-vdW-DF2": 7.9, "RPBE": 7.3}, "spread_in_decades": 0.6}]}, {"of": "Backwards from the path's end over saddle 3.", "rates": [{"celsius": 25, "log10_per_second": {"r²SCAN+rVV10": -6.0, "rev-vdW-DF2": -5.4, "RPBE": -8.1}, "spread_in_decades": 0.6}, {"celsius": 250, "log10_per_second": {"r²SCAN+rVV10": 1.9, "rev-vdW-DF2": 2.2, "RPBE": 0.7}, "spread_in_decades": 0.3}, {"celsius": 600, "log10_per_second": {"r²SCAN+rVV10": 6.1, "rev-vdW-DF2": 6.3, "RPBE": 5.4}, "spread_in_decades": 0.2}]}]}, "notes": ["In the surface after the step the other adsorbed F atoms are in the lowest arrangement that was relaxed for this record, so the energies to the gas include their rearranging."], "states": {"about": "All of these are r²SCAN+rVV10's, unless a key names another method. An atom's number is its place in the cell, and a bonded neighbour is any atom within about 1.3 times the sum of the covalent radii, which at a saddle can be a mere contact. Energies count from the surface before the step, with any arriving gas far away. An imaginary wavenumber is from DFT's curvature along a direction that the optimiser's model gave, so its size is a lower limit. Atoms' moments are Hirshfeld's. Where a molecule has no bound empty level, its LUMO is a state of its box. A d band's centre is taken from 10 eV below the Fermi level to 5 eV above. The dipole is the whole cell's, and is positive where its positive end is on top.", "in_order": [{"state": "the surface before the step", "is": "a minimum", "energy_eV": 0.0, "lengths_Å": {"W65–F70": 4.26, "W49–F70": 3.13, "W52–F70": 2.11}, "bonded_neighbours_Å": {"W49": "O67 1.94, 11 W at 2.63 to 3.30", "W52": "F75 2.06, F70 2.11, 10 W at 2.63 to 3.41", "W65": "O66 1.91, O67 1.91, W50 2.52, W61 2.54, W62 2.79, W49 2.79", "F70": "W64 2.07, W52 2.11"}, "bader_charges_e": {"W49": 0.64, "W52": 0.55, "W65": 0.97, "F70": -0.69}, "work_function_eV": 5.34, "d_band_centres_from_the_fermi_level_eV": {"W49": -0.62, "W52": -0.41, "W65": -0.31}, "dipole_e_Å": -0.16}, {"state": "the path's start", "is": "a minimum", "energy_eV": 0.0, "lengths_Å": {"W65–F70": 4.26, "W49–F70": 3.13, "W52–F70": 2.11}}, {"state": "saddle 1", "is": "a saddle", "energy_eV": 0.52, "lengths_Å": {"W65–F70": 4.24, "W49–F70": 3.15, "W52–F70": 2.12}, "angles_deg": {"W49–F70–W65": 45, "W52–F70–W65": 99}, "imaginary_wavenumber_per_cm": 180, "bonded_neighbours_Å": {"W49": "O67 2.00, 11 W at 2.56 to 3.23", "W52": "F75 2.06, F70 2.12, 10 W at 2.56 to 3.43", "W65": "O66 1.85, O67 1.92, W61 2.49, W50 2.58, W62 2.78, W49 3.01", "F70": "W64 2.07, W52 2.12"}, "bader_charges_e": {"W49": 0.51, "W52": 0.54, "W65": 1.0, "F70": -0.69}, "work_function_eV": 5.2, "dipole_e_Å": -0.07}, {"state": "intermediate 1", "is": "a minimum", "energy_eV": 0.31, "lengths_Å": {"W65–F70": 4.38, "W49–F70": 3.22, "W52–F70": 2.11}, "other_bonds_since_the_reactants": "W50–O67 and W54–O67 formed"}, {"state": "saddle 2", "is": "a saddle", "energy_eV": 0.8, "lengths_Å": {"W65–F70": 3.57, "W49–F70": 2.22, "W52–F70": 2.12}, "angles_deg": {"W49–F70–W65": 59, "W52–F70–W65": 130}, "imaginary_wavenumber_per_cm": 105, "bonded_neighbours_Å": {"W49": "O67 2.13, F70 2.22, 11 W at 2.57 to 3.21", "W52": "F75 2.08, F70 2.12, 10 W at 2.57 to 3.32", "W65": "O66 1.82, O67 2.07, W50 2.48, W61 2.53, W62 2.77, W49 3.07", "F70": "W52 2.12, W49 2.22"}, "bader_charges_e": {"W49": 0.58, "W52": 0.54, "W65": 0.91, "F70": -0.72}, "work_function_eV": 5.03, "dipole_e_Å": 0.04, "other_bonds_since_the_reactants": "W50–O67 and W54–O67 formed, and W64–F70 parted"}, {"state": "intermediate 2", "is": "a minimum", "energy_eV": 0.71, "lengths_Å": {"W65–F70": 3.62, "W49–F70": 2.1, "W52–F70": 2.15}, "other_bonds_since_the_reactants": "W50–O67 and W54–O67 formed, and W64–F70 parted"}, {"state": "saddle 3", "is": "a saddle", "energy_eV": 0.98, "lengths_Å": {"W65–F70": 2.93, "W49–F70": 2.01, "W52–F70": 2.79}, "angles_deg": {"W49–F70–W65": 71, "W52–F70–W65": 128}, "imaginary_wavenumber_per_cm": 152, "bonded_neighbours_Å": {"W49": "F70 2.01, O67 2.18, 11 W at 2.55 to 3.27", "W52": "F75 2.06, 10 W at 2.55 to 3.26", "W65": "O66 1.81, O67 2.11, W50 2.50, W61 2.54, W62 2.80, W49 2.98", "F70": "W49 2.01"}, "bader_charges_e": {"W49": 0.72, "W52": 0.36, "W65": 0.95, "F70": -0.71}, "work_function_eV": 5.18, "dipole_e_Å": -0.06, "other_bonds_since_the_reactants": "W50–O67 and W54–O67 formed, and W64–F70 parted"}, {"state": "the path's end", "is": "a minimum", "energy_eV": -0.12, "lengths_Å": {"W65–F70": 1.88, "W49–F70": 3.7, "W52–F70": 5.03}, "bonded_neighbours_Å": {"W49": "O67 2.07, 11 W at 2.56 to 3.19", "W52": "F75 2.07, 10 W at 2.56 to 3.27", "W65": "O66 1.80, O67 2.21, F70 1.88, W61 2.58, W50 2.58, W62 2.85, W49 3.11", "F70": "W65 1.88"}, "bader_charges_e": {"W49": 0.39, "W52": 0.27, "W65": 1.46, "F70": -0.66}, "work_function_eV": 5.64, "dipole_e_Å": -0.35, "other_bonds_since_the_reactants": "W50–O67 and W54–O67 formed, and W64–F70 parted"}, {"state": "the surface after the step", "is": "a minimum", "bonded_neighbours_Å": {"W49": "F71 2.11, 10 W at 2.58 to 3.19", "W52": "F68 2.11, 10 W at 2.58 to 3.19"}, "bader_charges_e": {"W49": 0.27, "W52": 0.27}, "work_function_eV": 5.33, "dipole_e_Å": -0.14}, {"state": "the leaving gas", "is": "a molecule of WO₂F", "lengths_Å": {"W65–F70": 1.86}, "bonded_neighbours_Å": {"W65": "O66 1.70, O67 1.70, F70 1.86", "F70": "W65 1.86"}, "bader_charges_e": {"W65": 2.41, "F70": -0.65}, "moments_muB": {"molecule": 1.0, "W65": 1.0}, "homo_lumo_gap_eV": {"r²SCAN+rVV10": 2.59}}]}, "structures": {"about": "Positions in Å of the reacting groups and the atoms that hold them, with the vacuum along +z. The minima and saddles are r²SCAN+rVV10's. The slab is periodic in its plane, so two bonded atoms may be printed a cell apart.", "the path's start": "W49 3.65 5.16 12.85; W50 2.71 7.75 12.53; W52 4.59 2.70 12.75; W54 5.41 7.73 12.60; W61 0.93 5.15 12.53; W62 -0.09 7.66 12.89; W64 1.86 2.68 12.71; W65 1.83 6.46 14.52; O66 0.26 7.50 14.80; O67 3.36 5.34 14.76; F70 3.17 2.42 14.29", "saddle 1": "W49 3.68 5.16 12.73; W50 2.71 7.75 12.57; W52 4.58 2.76 12.76; W54 5.43 7.76 12.58; W61 0.92 5.13 12.54; W62 -0.10 7.70 12.77; W64 1.85 2.68 12.73; W65 1.65 6.45 14.53; O66 0.21 7.58 14.77; O67 3.53 6.10 14.49; F70 3.16 2.49 14.32", "saddle 2": "W49 3.65 5.09 12.68; W50 2.67 7.77 12.52; W52 4.59 2.70 12.70; W54 5.36 7.67 12.74; W61 0.93 5.19 12.60; W62 -0.12 7.71 12.76; W64 1.88 2.67 12.67; W65 1.73 6.64 14.51; O66 0.23 7.62 14.79; O67 3.75 6.72 14.05; F70 3.65 3.63 14.36", "saddle 3": "W49 3.65 5.06 12.76; W50 2.66 7.79 12.51; W52 4.54 2.67 12.67; W54 5.36 7.68 12.74; W61 0.95 5.17 12.59; W62 -0.10 7.68 12.78; W64 1.90 2.61 12.63; W65 1.79 6.58 14.53; O66 0.28 7.55 14.79; O67 3.81 6.86 13.98; F70 3.80 4.46 14.68", "the path's end": "W49 3.66 5.11 12.67; W50 2.67 7.79 12.52; W52 4.54 2.71 12.66; W54 5.36 7.68 12.75; W61 0.96 5.19 12.60; W62 -0.11 7.70 12.75; W64 1.92 2.65 12.67; W65 1.74 6.59 14.61; O66 0.23 7.57 14.76; O67 3.83 6.74 13.94; F70 2.46 5.72 16.11"}, "run_times": ["search for an adatom's site with the learned potential PET-MAD and D3(BJ), 2 runs (76 atoms): 488 to 490 s each on 16 vCPUs (AMD EPYC).", "r²SCAN+rVV10 relaxation, with the learned potential PET-MAD choosing the steps, 14 runs (72 to 76 atoms): 94 to 666 s each on 16 vCPUs (AMD EPYC, AMD EPYC 9755, Intel Xeon, Intel Xeon 6975P-C).", "r²SCAN+rVV10 single point, with a search for lower electronic states, 22 runs (72 to 76 atoms): 497 to 1,587 s each on 16 vCPUs (AMD EPYC, AMD EPYC 9755, Intel Xeon, Intel Xeon 6975P-C).", "r²SCAN+rVV10 relaxations of a molecule in the DFT code, from several shapes and spins (4 atoms): 413 s on 8 vCPUs (AMD EPYC).", "starts for a second search with the learned potential PET-MAD and D3(BJ), 2 runs (76 atoms): 211 to 255 s each on 8 vCPUs (AMD EPYC, Intel Xeon).", "searches for saddles and their ends with a learned potential, and not DFT, 7 runs (76 atoms): 26 to 126 s each on one shared H100.", "single points on a second search's paths with the learned potential PET-MAD and D3(BJ), 2 runs (76 atoms): 77 to 126 s each on 4 vCPUs (AMD EPYC, Intel Xeon).", "search for the step's paths with the learned potential PET-MAD and D3(BJ), 2 runs (76 atoms): 817 to 2,466 s each on 16 vCPUs (AMD EPYC, Intel Xeon).", "r²SCAN+rVV10 search for saddles and their ends in the DFT code, with the learned potential PET-MAD choosing the steps, 2 runs (76 atoms): 4,962 to 5,751 s each on 16 vCPUs (AMD EPYC, AMD EPYC 9755).", "relaxations with the learned potential PET-MAD and D3(BJ) (72 atoms): 470 s on 8 vCPUs (AMD EPYC).", "r²SCAN+rVV10 relaxation of a molecule in the DFT code, with the learned potential PET-MAD choosing the steps, 2 runs (4 atoms): 60 to 88 s each on 8 vCPUs (Intel Xeon).", "r²SCAN+rVV10 single point of a molecule in the DFT code, with a search for lower electronic states, 2 runs (4 atoms): 50 to 52 s each on 8 vCPUs (AMD EPYC).", "rev-vdW-DF2 single point of a molecule in the DFT code, with a search for lower electronic states (4 atoms): 31 s on 8 vCPUs (AMD EPYC).", "RPBE single point of a molecule in the DFT code, with a search for lower electronic states (4 atoms): 19 s on 8 vCPUs (AMD EPYC).", "rev-vdW-DF2 single point, with a search for lower electronic states, 2 runs (76 atoms): 526 to 641 s each on 16 vCPUs (AMD EPYC 9755, Intel Xeon 6975P-C).", "RPBE single point, with a search for lower electronic states, 2 runs (76 atoms): 562 to 652 s each on 16 vCPUs (AMD EPYC 9755).", "rev-vdW-DF2 single points on 3 structures in the DFT code, with a search for lower electronic states (76 atoms): 1,264 s on 16 vCPUs (Intel Xeon).", "RPBE single points on 3 structures in the DFT code, with a search for lower electronic states (76 atoms): 1,140 s on 16 vCPUs (Intel Xeon).", "r²SCAN+rVV10 force constants by finite differences in the DFT code, 7 runs (72 to 76 atoms): 586 to 4,653 s each on 16 vCPUs (AMD EPYC, AMD EPYC 9755, Intel Xeon).", "r²SCAN+rVV10 force constants by finite differences in the DFT code (4 atoms): 235 s on 8 vCPUs (AMD EPYC).", "relaxations with a learned potential, and not DFT (76 atoms): 1 s on one shared H100.", "r²SCAN+rVV10 rough relaxation of a proposed saddle across its mode in the DFT code, with the learned potential PET-MAD choosing the steps, 3 runs (76 atoms): 183 to 222 s each on 16 vCPUs (AMD EPYC 9755).", "r²SCAN+rVV10 rough relaxation of a proposed minimum in the DFT code, with the learned potential PET-MAD choosing the steps, 2 runs (76 atoms): 163 to 188 s each on 16 vCPUs (AMD EPYC 9755).", "rev-vdW-DF2 single points on 5 structures in the DFT code, with a search for lower electronic states (76 atoms): 3,156 s on 16 vCPUs (AMD EPYC 9755).", "RPBE single points on 5 structures in the DFT code, with a search for lower electronic states (76 atoms): 2,452 s on 16 vCPUs (Intel Xeon 6975P-C)."]}